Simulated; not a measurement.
{"formula": "PbO", "space_group": "Pbcm", "property": "orbital make-up of the electronic states", "method": {"name": "r²SCAN+rVV10, with Löwdin's projections of the states", "program": "our DFT code", "known_error": "In our tests on 61 crystals, our DFT code and VASP agreed within 0.05 eV on a centre and 1 point on a share nine times in ten, but another choice of orbitals often changes a share by 10 to 60% of itself, and typically moves a centre by 0.1 eV, or by 0.3 for an early metal's d and 0.7 for a metal's p."}, "notes": ["Our DFT code projects the states on free atoms' orbitals, made orthogonal by Löwdin's method, and our own script averages over energy, so counts and shares are approximate.", "A shell's centre is the mean energy of the middle 80% of its filled states, over all its element's atoms, and its marks are the means around their 10% and 90% points. Its count includes its share of the bonds, so a formally empty shell has one too.", "What a shell has below the lowest energy that is counted, as in the 2s bands of N, O and F, is left out, so its count can be short.", "Energies are from the valence-band top, and states are counted down to −12 eV, or −17 for Pb 6s. A shell may have gaps between its marks, so its centre is a mean and needn't be a level. Weight in a distant band can pull a mark far out, and the centre too.", "The shares of the highest filled and the lowest empty state are means over any states that are degenerate with them. Those within 0.3 eV can differ, since a flatter band nearby can outweigh that state.", "The rest of the states lies in shells that aren't named, such as most elements' outer s, or in no orbital, as between the atoms.", "These states are calculated without spin–orbit coupling, which would split Pb 6p.", "The remaining notes are on the crystal's structure and ground state.", "The crystal's relaxation began in space group Pca2_1 with 8 atoms in the primitive cell, and ended within 0.03 Å of the higher symmetry of space group Pbcm.", "The gap in r²SCAN+rVV10 is typically 20 to 30% too narrow, by our tests.", "With spin–orbit coupling a gap in r²SCAN+rVV10 is usually too narrow, so it needn't be nearer the real one than the gap without."], "structure": {"cell": {"a": 5.93, "b": 5.508, "c": 4.707}, "sites": [["Pb", "4d", 0.2298, 0.0109, 0.25], ["O", "4d", 0.133, 0.407, 0.25]], "relaxed_in": "r²SCAN+rVV10", "starting_structure": "a calculated one from the Materials Project"}, "values": {"filled_shells": {"Pb 6s": {"electrons_per_atom": 1.7, "centre_eV": -5.76, "lower_mark_eV": -7.7, "upper_mark_eV": -0.6}, "Pb 6p": {"electrons_per_atom": 1.2, "centre_eV": -2.37, "lower_mark_eV": -5.1, "upper_mark_eV": -0.5}, "O 2p": {"electrons_per_atom": 4.9, "centre_eV": -2.08, "lower_mark_eV": -5.5, "upper_mark_eV": -0.5}}, "shares_within_0.3_eV_of_the_valence_band_top_percent": {"O 2p": 66, "Pb 6s": 19, "Pb 6p": 13, "the rest": 2}, "shares_within_0.3_eV_of_the_conduction_band_bottom_percent": {"Pb 6p": 71, "O 2p": 11, "Pb 6s": 1, "the rest": 17}, "shares_of_the_highest_filled_state_percent": {"O 2p": 69, "Pb 6s": 19, "Pb 6p": 9, "the rest": 2}, "shares_of_the_lowest_empty_state_percent": {"Pb 6p": 73, "O 2p": 9, "the rest": 18}}, "ground_state": {"method": "r²SCAN+rVV10", "program": "our DFT code", "energy_above_hull_meV_per_atom": 0, "magnetic_order": "none"}, "run_times": {"this_property": ["Our DFT code, r²SCAN+rVV10 single point with density of states (8 atoms, 150 k-points, 1,200-point k-mesh for the density of states): 11 s on 16 vCPUs (AMD EPYC)."]}}